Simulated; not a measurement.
{"step": "HCl* → Cl* + H*", "face": "TiSi(210)", "about": "Part of a network of reactions for the thermal atomic layer deposition of TiSi on itself. The slab was cut from the crystal at rev-vdW-DF2's lattice (a = 6.520, b = 3.632, c = 4.994 Å), and is 8.2 Å thick, with its lowest 56% of atoms held and Si outermost. In rev-vdW-DF2 it had the lowest surface energy of 38 endings of 9 low-index faces that aren't polar, each in its smallest cell, at chemical potentials midway between those of the film's equilibria with its two neighbouring solids. In rev-vdW-DF2's tests of this slab with Cl, CO and an adatom, a finer k-mesh than the energies' moved an energy of adsorption by up to 0.005 eV (0.3%), a wider cell (where the site was the same) by 0.006 eV (0.4%), and more held layers by 0.03 eV (1.6%), where the percentages are of those energies' mean size.", "method": "Plane-wave PAW DFT in our DFT code. rev-vdW-DF2 made the structures and vibrations, from starts that learned potentials proposed, and r²SCAN+rVV10, optB88-vdW and RPBE are single points on those structures. optB88-vdW is close kin to rev-vdW-DF2, so their agreement shows little, and RPBE has no dispersion, so it binds large fragments too weakly. A star marks what is adsorbed. Each fragment is alone in its cell on a clean face, where a film that grows is crowded and rough. Energies are electronic, with no zero-point energy unless they say so. The slab is Ti32Si32, with its lowest 36 atoms held, in a cell of 0.97 nm² by 25 Å, with a dipole correction. Its k-mesh is 2×2 shifted for structures and 3×3 shifted for energies, which are extrapolated from a Gaussian smearing of 0.2 eV. Each energy had a search for lower electronic states. rev-vdW-DF2's also tested for a magnet, and the other methods have spin only where it found one. Wavenumbers are with the slab held still, so by the reduced mass the stretch of a bond to one of its atoms is too low, by up to about half where that atom is much the lighter. Reactants and products are each at their lowest found, and apart, from runs that aren't among those timed here. Free molecules and solids were relaxed in rev-vdW-DF2 too, in cells and meshes of their own, and each method has one cutoff for them and the slab. Atoms count as bonded within 1.22 times the sum of their covalent radii plus 0.1 Å, and hollows of different stacking aren't told apart.", "search": "The learned potential PET-MAD began 18 scans and 40 guesses with the bonds half made, and refined the lowest, which it also tried at 24 other places. Another learned potential climbed from 32 copies of the lowest tops. DFT tried 2 of the lowest paths, and a lower one may exist. Moves between sites and conformers are taken to be faster than the step. One calculator jumped between all these structures, which is the likely cause of any warning on its trajectory's energy.", "known_errors": ["Against 15 barriers of small molecules on Ru, Rh, Ir and NiAl, derived from measurements (three are those of functionals that match molecular beams, one of them RPBE), the mean absolute error was 0.41 eV (46% of the mean size) in rev-vdW-DF2, 0.50 (55%) in r²SCAN+rVV10, 0.35 (39%) in optB88-vdW and 0.16 (18%) in RPBE. On average rev-vdW-DF2 put the 7 from the gas 0.56 eV (77%) too low, the 5 splittings on the surface 0.29 eV (31%) too low and the 3 recombinations 0.28 eV (22%) too high. In rev-vdW-DF2, 29 differences between them of over 0.2 eV (0.87 on average) were 58% off, and 86% had the right sign. So rev-vdW-DF2 missed our pass mark (0.2 eV and 25%, with differences under 50% off and 85% right in sign). RPBE met it. Trends between faces are barely tested. No measured case had a halogen, a precursor or a large ligand, or was on Mo or a silicide.", "A random 162 steps were searched again on PET-MAD alone, about three times as hard and from another seed. In rev-vdW-DF2 its top was over 0.1 eV lower (about 14% of a typical barrier) in 24, and that much higher in 11. Only 10 of the lower ones were converged saddles that lead to the products, and those were at most 0.5 eV lower.", "As a test of the program alone, VASP made r²SCAN+rVV10 single points on the same structures for 1099 steps of smaller fragments without spin. Its barriers differed from our DFT code's by a mean 0.004 eV (0.6% of their mean size), and by at most 0.03."], "outcome": "The top is a saddle that was converged on DFT's forces, with a negative curvature along its mode. DFT relaxations from its two sides gave the structures before and after it. Those could stop at 0.05 eV/Å, so either may be a shelf and no true minimum. The saddle's mode hardly changes the reacting Cl–H distance, so it's mainly another motion, such as a turn, a slide or an approach to the slab.", "top_above_the_reactants_eV": {"rev-vdW-DF2": 0.01, "r²SCAN+rVV10": 0.01, "optB88-vdW": 0.01, "RPBE": 0.0, "range": "0.01 eV, of values near zero (0.00 eV without RPBE)"}, "top_above_the_free_molecule_eV": {"rev-vdW-DF2": -0.46, "r²SCAN+rVV10": -0.5, "optB88-vdW": -0.48, "RPBE": -0.07, "range": "0.43 eV, 114% of their mean size (0.04 eV without RPBE)", "signs": "agree"}, "reaction_energy_eV": {"rev-vdW-DF2": -1.24, "r²SCAN+rVV10": -1.26, "optB88-vdW": -1.28, "RPBE": -1.12, "range": "0.16 eV, 13% of their mean size (0.04 eV without RPBE)", "signs": "agree"}, "rates": {"about": "By transition-state theory, at kT/h over the highest in free energy of the top and the two sides, with no tunnelling, diffusion or count of equivalent paths. Where two fragments meet, a constant is per site, and is to be multiplied by both coverages. The adsorbate's atoms vibrate harmonically on a rigid slab, with imaginary modes and those under 50 cm⁻¹ raised to that, which understates the entropy of what is loosely bound.", "°C": [200, 300, 400], "forward": {"rev-vdW-DF2_zero_point_change_to_the_top_eV": -0.03, "rev-vdW-DF2_prefactor_over_the_top_at_300_°C_per_s": "4.6e+12", "log10_rate_constant_per_s": {"rev-vdW-DF2": [12.8, 12.8, 12.8], "r²SCAN+rVV10": [12.8, 12.8, 12.8], "optB88-vdW": [12.8, 12.8, 12.8], "RPBE": [12.9, 12.9, 12.9], "range": [0.1, 0.1, 0.1], "range_without_RPBE": [0.0, 0.0, 0.0]}}, "backward": {"rev-vdW-DF2_zero_point_change_to_the_top_eV": -0.01, "rev-vdW-DF2_prefactor_over_the_top_at_300_°C_per_s": "3.2e+13", "log10_rate_constant_per_s": {"rev-vdW-DF2": [0.2, 2.6, 4.3], "r²SCAN+rVV10": [0.0, 2.5, 4.2], "optB88-vdW": [-0.3, 2.2, 4.0], "RPBE": [1.5, 3.7, 5.2], "range": [1.8, 1.5, 1.2], "range_without_RPBE": [0.5, 0.4, 0.3]}}, "from_the_gas": {"about": "Of an ideal gas that is trapped at every collision, and then either leaves or takes this step, on 15 sites a nm².", "collisions_per_site_and_s_at_10_Pa": [13000.0, 12000.0, 11000.0], "log10_chance_per_collision": {"rev-vdW-DF2": [0.0, 0.0, 0.0], "r²SCAN+rVV10": [0.0, 0.0, 0.0], "optB88-vdW": [0.0, 0.0, 0.0], "RPBE": [-1.3, -1.3, -1.3], "range": [1.3, 1.3, 1.3], "range_without_RPBE": [0.0, 0.0, 0.0]}}}, "in_rev-vdW-DF2": {"apart": {"HCl*": "Cl to 1 Ti", "Cl*": "Cl to 1 Ti", "H*": "H to 1 Si and 2 Ti"}, "along_the_path": {"before": {"eV_against_the_top_on_the_structures_mesh": -0.01, "parting_Cl1–H2_Å": 1.3, "bonded": "Cl to 1 Ti"}, "top": {"eV_against_the_top_on_the_structures_mesh": 0.0, "parting_Cl1–H2_Å": 1.31, "bonded": "Cl to 1 Ti"}, "after": {"eV_against_the_top_on_the_structures_mesh": -1.19, "parting_Cl1–H2_Å": 2.71, "bonded": "Cl to 1 Ti; H to 1 Si and 2 Ti"}}, "at_the_top": {"bonds_to_the_slab_Å": {"Cl1–Ti(s)": [2.69]}, "own_bonds_Å": {"Cl1–H2": 1.31}, "bader_charge_e": -0.03, "bader_charges_e": {"Cl1": -0.33, "H2": 0.29}, "work_function_eV": {"clean": 4.59, "with_it": 4.29}, "d_band_centre_of_the_bonded_atoms_when_clean_eV": 0.99, "largest_move_of_a_slab_atom_Å": 0.1, "wavenumbers_cm-1": "160i 47 112 128 207 2577", "structure_Å": "Cl1 0.00 0.00 2.36; H2 1.08 0.75 2.32; Ti(s) 0.18 -0.12 -0.32"}}, "notes": ["No barrier was sought between the gas and its adsorbed state."], "run_times": ["a search for a fragment's poses with the learned potential PET-MAD (66 atoms): 231 s on 16 vCPUs (Intel Xeon).", "a search for a step's saddles with the learned potential PET-MAD (66 atoms): 651 s on 16 vCPUs (AMD EPYC).", "rev-vdW-DF2 search for a saddle and its ends in our DFT code, with the learned potential PET-MAD choosing the steps, 2 runs (66 atoms): 153 to 343 s each on 16 vCPUs (AMD EPYC, Intel Xeon).", "rev-vdW-DF2 relaxation of a slab in our DFT code (64 atoms): 52 s on 16 vCPUs (Intel Xeon).", "rev-vdW-DF2 single point on a slab in our DFT code, with a search for lower electronic states, 3 runs (64 to 66 atoms): 60 to 250 s each on 16 vCPUs (AMD EPYC, Intel Xeon).", "r²SCAN+rVV10 single point on a slab in our DFT code, with a search for lower electronic states, 2 runs (64 to 66 atoms): 58 to 346 s each on 16 vCPUs (AMD EPYC, Intel Xeon).", "optB88-vdW single point on a slab in our DFT code, with a search for lower electronic states, 2 runs (64 to 66 atoms): 28 to 72 s each on 16 vCPUs (AMD EPYC, Intel Xeon).", "RPBE single point on a slab in our DFT code, with a search for lower electronic states, 2 runs (64 to 66 atoms): 22 to 32 s each on 16 vCPUs (AMD EPYC, Intel Xeon).", "searches for saddles and their ends with a learned potential, and not DFT (66 atoms): 31 s on one shared H100.", "rev-vdW-DF2 force constants of an adsorbate by finite differences in our DFT code (66 atoms): 247 s on 16 vCPUs (Intel Xeon)."]}